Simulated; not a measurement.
{"formula": "TmNi2B2C", "space_group": "I4/mmm", "property": "Bader charges", "method": {"name": "r²SCAN, with Bader's analysis of the density", "program": "our DFT code", "known_error": "In our tests on ten compounds of lanthanides with 4f in the core, our DFT code's charge on the lanthanide was 0.03 to 0.08 e higher than VASP's, and no other element's differed by more."}, "notes": ["A Bader charge is not an oxidation state: in a salt it's usually smaller, and in an alloy it also counts how the atoms share the space.", "Our own script averages the atoms' charges, and gives any maximum of the density on a bond between two like atoms of a non-metal or metalloid to those atoms.", "Electrons between the atoms, as in an electride, count as an atom's unless the density has a maximum there.", "The remaining notes are on the crystal's structure and ground state.", "Tm is calculated as trivalent, with its 4f electrons held in the core, so their moment and levels are left out. Its PAW file is pslibrary's, regenerated with an added f projector that was set by agreement with VASP."], "structure": {"cell": {"a": 3.464, "c": 10.494}, "sites": [["Tm", "2a", 0, 0, 0], ["Ni", "4d", 0, 0.5, 0.25], ["B", "4e", 0, 0, 0.3582], ["C", "2b", 0, 0, 0.5]], "relaxed_in": "r²SCAN", "starting_structure": "a calculated one from the Materials Project"}, "values": {"mean_charges_e": {"Tm": 1.82, "Ni": -0.13, "B": 0.49, "C": -2.54}, "mean_basin_volumes_Å3": {"Tm": 13.1, "Ni": 11.7, "B": 6.4, "C": 13.7}}, "ground_state": {"method": "r²SCAN", "program": "our DFT code", "energy_above_hull_meV_per_atom": 0, "magnetic_order_without_4f_moments": "none"}, "run_times": {"this_property": ["Our DFT code, r²SCAN single point with Bader charges (6 atoms, 1,600 k-points): 17 s on 4 vCPUs (AMD EPYC)."]}}